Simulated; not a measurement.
{"series": "on amorphous HfO₂ with 6.7 OH per nm²: first HfL₄ binds at O–H and loses L as HL; and in this step the grafted group loses L as HL to another O–H", "what_changes": "the ligand L", "about": "These values are gathered from the members' own records, and the series may have further members that aren't given here. A pair of members is compared in the methods that have both. The methods disagree on it if two put it in opposite orders, each by more than any stated margin, and it's otherwise too close to tell if one is within that margin. Signs are counted likewise. A percentage is null where the mean size is within the margin. Agreement between methods doesn't show that they're right.", "quantities": [{"quantity": "the barrier from the lowest earlier minimum on the surface to the saddle, in eV", "methods_and_checks": ["Plane-wave PAW DFT on slabs in the DFT code, with no zero-point terms. A learned potential proposed the structures, r²SCAN+rVV10 converged them, and any other method is a single point on those. This sort of step missed our check against measurements. Against 4 measured apparent activation energies, of silanes with silica's OH and of water with Al–CH₃, with zero-point terms added, r²SCAN+rVV10 was off by 0.27 eV on average (31% of their mean size), and too low in 2. On the same structures the error was 0.26 eV (30%) in HSE06-D3(BJ), 0.28 eV (33%) in rev-vdW-DF2, 0.48 eV (56%) in RPBE. Of 5 differences over 0.3 eV between those cases, r²SCAN+rVV10 had the right sign in 3, and was off by 0.45 eV (55%) on average. One reference was measured in supercritical CO₂, and one is our slope through two measured rates. No barrier of a metal precursor, or on a nitride, was checked. As a rough test of energies, one molecule's ligand exchanges in r²SCAN+rVV10 released this share of a whole cycle's measured heat, which includes the film's condensation: 72% for Al₂O₃. RPBE has no dispersion term, so can put a state that dispersion binds, as it does a large adsorbed molecule, far too high. The methods' agreement is therefore also counted without it."], "members": [{"member": "Cl", "note": "Its own record lists a doubt. Its step draws two distant sites together, and its energies may be far lower at a closer pair. It lies at whichever site of one amorphous patch its own search chose, so a difference from another member can be that of their sites.", "r²SCAN+rVV10": 0.96, "HSE06-D3(BJ)": 0.97, "rev-vdW-DF2": 0.9, "RPBE": 1.15, "ωB97M-V": 1.09}, {"member": "NEtMe", "note": "Its own record lists a doubt. It lies at whichever site of one amorphous patch its own search chose, so a difference from another member can be that of their sites.", "r²SCAN+rVV10": 0.26, "HSE06-D3(BJ)": 0.28, "rev-vdW-DF2": 0.18, "RPBE": -0.01, "ωB97M-V": 0.44}, {"member": "NMe₂", "note": "It lies at whichever site of one amorphous patch its own search chose, so a difference from another member can be that of their sites.", "r²SCAN+rVV10": 0.0, "HSE06-D3(BJ)": 0.01, "rev-vdW-DF2": 0.0, "RPBE": 0.04, "ωB97M-V": 0.05}], "agreement": {"margin": 0.03, "all methods but RPBE": {"on_each_member's_sign": {"agree": 2, "disagree": 0, "too_close_to_tell": 1}, "on_each_pair's_order": {"agree": 3, "disagree": 0}}, "all methods": {"on_each_member's_sign": {"agree": 1, "disagree": 0, "too_close_to_tell": 2}, "on_each_pair's_order": {"agree": 2, "disagree": 1}}, "HSE06-D3(BJ) against r²SCAN+rVV10": {"on_each_member's_sign": {"agree": 2, "disagree": 0, "too_close_to_tell": 1}, "on_each_pair's_order": {"agree": 3, "disagree": 0}, "mean_difference": 0.0133, "mean_absolute_difference_as_percent_of_the_mean_size": 3.3, "mean_absolute_difference_in_changes_between_members_as_percent_of_their_mean_size": 1.0}, "rev-vdW-DF2 against r²SCAN+rVV10": {"on_each_member's_sign": {"agree": 2, "disagree": 0, "too_close_to_tell": 1}, "on_each_pair's_order": {"agree": 3, "disagree": 0}, "mean_difference": -0.0467, "mean_absolute_difference_as_percent_of_the_mean_size": 11.5, "mean_absolute_difference_in_changes_between_members_as_percent_of_their_mean_size": 8.3}, "ωB97M-V against r²SCAN+rVV10": {"on_each_member's_sign": {"agree": 2, "disagree": 0, "too_close_to_tell": 1}, "on_each_pair's_order": {"agree": 3, "disagree": 0}, "mean_difference": 0.12, "mean_absolute_difference_as_percent_of_the_mean_size": 29.5, "mean_absolute_difference_in_changes_between_members_as_percent_of_their_mean_size": 13.5}, "RPBE against r²SCAN+rVV10": {"on_each_member's_sign": {"agree": 1, "disagree": 0, "too_close_to_tell": 2}, "on_each_pair's_order": {"agree": 2, "disagree": 1}, "mean_difference": -0.0133, "mean_absolute_difference_as_percent_of_the_mean_size": 41.0, "mean_absolute_difference_in_changes_between_members_as_percent_of_their_mean_size": 47.9}}}, {"quantity": "the largest rise on the whole way from the reactants to the products, any desorption included, in eV", "methods_and_checks": ["Plane-wave PAW DFT on slabs in the DFT code, with no zero-point terms. A learned potential proposed the structures, r²SCAN+rVV10 converged them, and any other method is a single point on those. This sort of step missed our check against measurements. Against 4 measured apparent activation energies, of silanes with silica's OH and of water with Al–CH₃, with zero-point terms added, r²SCAN+rVV10 was off by 0.27 eV on average (31% of their mean size), and too low in 2. On the same structures the error was 0.26 eV (30%) in HSE06-D3(BJ), 0.28 eV (33%) in rev-vdW-DF2, 0.48 eV (56%) in RPBE. Of 5 differences over 0.3 eV between those cases, r²SCAN+rVV10 had the right sign in 3, and was off by 0.45 eV (55%) on average. One reference was measured in supercritical CO₂, and one is our slope through two measured rates. No barrier of a metal precursor, or on a nitride, was checked. As a rough test of energies, one molecule's ligand exchanges in r²SCAN+rVV10 released this share of a whole cycle's measured heat, which includes the film's condensation: 72% for Al₂O₃. RPBE has no dispersion term, so can put a state that dispersion binds, as it does a large adsorbed molecule, far too high. The methods' agreement is therefore also counted without it."], "members": [{"member": "Cl", "note": "Its own record lists a doubt. Its step draws two distant sites together, and its energies may be far lower at a closer pair. It lies at whichever site of one amorphous patch its own search chose, so a difference from another member can be that of their sites.", "r²SCAN+rVV10": 1.18, "HSE06-D3(BJ)": 1.2, "rev-vdW-DF2": 1.05, "RPBE": 1.15, "ωB97M-V": 1.19}, {"member": "NEtMe", "note": "Its own record lists a doubt. It lies at whichever site of one amorphous patch its own search chose, so a difference from another member can be that of their sites.", "r²SCAN+rVV10": 1.16, "HSE06-D3(BJ)": 1.12, "rev-vdW-DF2": 1.03, "RPBE": 0.03, "ωB97M-V": 1.16}, {"member": "NMe₂", "note": "It lies at whichever site of one amorphous patch its own search chose, so a difference from another member can be that of their sites.", "r²SCAN+rVV10": 0.68, "HSE06-D3(BJ)": 0.59, "rev-vdW-DF2": 0.55, "RPBE": 0.04, "ωB97M-V": 0.7}], "agreement": {"margin": 0.03, "all methods but RPBE": {"on_each_member's_sign": {"agree": 3, "disagree": 0}, "on_each_pair's_order": {"agree": 2, "disagree": 0, "too_close_to_tell": 1}}, "all methods": {"on_each_member's_sign": {"agree": 2, "disagree": 0, "too_close_to_tell": 1}, "on_each_pair's_order": {"agree": 1, "disagree": 0, "too_close_to_tell": 2}}, "HSE06-D3(BJ) against r²SCAN+rVV10": {"on_each_member's_sign": {"agree": 3, "disagree": 0}, "on_each_pair's_order": {"agree": 2, "disagree": 0, "too_close_to_tell": 1}, "mean_difference": -0.0367, "mean_absolute_difference_as_percent_of_the_mean_size": 5.0, "mean_absolute_difference_in_changes_between_members_as_percent_of_their_mean_size": 22.0}, "rev-vdW-DF2 against r²SCAN+rVV10": {"on_each_member's_sign": {"agree": 3, "disagree": 0}, "on_each_pair's_order": {"agree": 2, "disagree": 0, "too_close_to_tell": 1}, "mean_difference": -0.13, "mean_absolute_difference_as_percent_of_the_mean_size": 12.9, "mean_absolute_difference_in_changes_between_members_as_percent_of_their_mean_size": 0.0}, "ωB97M-V against r²SCAN+rVV10": {"on_each_member's_sign": {"agree": 3, "disagree": 0}, "on_each_pair's_order": {"agree": 2, "disagree": 0, "too_close_to_tell": 1}, "mean_difference": 0.01, "mean_absolute_difference_as_percent_of_the_mean_size": 1.0, "mean_absolute_difference_in_changes_between_members_as_percent_of_their_mean_size": 4.0}, "RPBE against r²SCAN+rVV10": {"on_each_member's_sign": {"agree": 2, "disagree": 0, "too_close_to_tell": 1}, "on_each_pair's_order": {"agree": 1, "disagree": 0, "too_close_to_tell": 2}, "mean_difference": -0.6, "mean_absolute_difference_as_percent_of_the_mean_size": 59.6, "mean_absolute_difference_in_changes_between_members_as_percent_of_their_mean_size": 220.0}}}, {"quantity": "the reaction energy, in eV", "methods_and_checks": ["Plane-wave PAW DFT on slabs in the DFT code, with no zero-point terms. A learned potential proposed the structures, r²SCAN+rVV10 converged them, and any other method is a single point on those. This sort of step missed our check against measurements. Against 4 measured apparent activation energies, of silanes with silica's OH and of water with Al–CH₃, with zero-point terms added, r²SCAN+rVV10 was off by 0.27 eV on average (31% of their mean size), and too low in 2. On the same structures the error was 0.26 eV (30%) in HSE06-D3(BJ), 0.28 eV (33%) in rev-vdW-DF2, 0.48 eV (56%) in RPBE. Of 5 differences over 0.3 eV between those cases, r²SCAN+rVV10 had the right sign in 3, and was off by 0.45 eV (55%) on average. One reference was measured in supercritical CO₂, and one is our slope through two measured rates. No barrier of a metal precursor, or on a nitride, was checked. As a rough test of energies, one molecule's ligand exchanges in r²SCAN+rVV10 released this share of a whole cycle's measured heat, which includes the film's condensation: 72% for Al₂O₃. RPBE has no dispersion term, so can put a state that dispersion binds, as it does a large adsorbed molecule, far too high. The methods' agreement is therefore also counted without it."], "members": [{"member": "Cl", "note": "Its own record lists a doubt. Its step draws two distant sites together, and its energies may be far lower at a closer pair. It lies at whichever site of one amorphous patch its own search chose, so a difference from another member can be that of their sites.", "r²SCAN+rVV10": 0.97, "HSE06-D3(BJ)": 1.0, "rev-vdW-DF2": 0.89, "RPBE": 0.89, "ωB97M-V": 0.93}, {"member": "NEtMe", "note": "Its own record lists a doubt. It lies at whichever site of one amorphous patch its own search chose, so a difference from another member can be that of their sites.", "r²SCAN+rVV10": 0.62, "HSE06-D3(BJ)": 0.57, "rev-vdW-DF2": 0.43, "RPBE": -1.07, "ωB97M-V": 0.77}, {"member": "NMe₂", "note": "It lies at whichever site of one amorphous patch its own search chose, so a difference from another member can be that of their sites.", "r²SCAN+rVV10": -0.18, "HSE06-D3(BJ)": -0.21, "rev-vdW-DF2": -0.2, "RPBE": -0.74, "ωB97M-V": -0.21}], "agreement": {"margin": 0.03, "all methods but RPBE": {"on_each_member's_sign": {"agree": 3, "disagree": 0}, "on_each_pair's_order": {"agree": 3, "disagree": 0}}, "all methods": {"on_each_member's_sign": {"agree": 2, "disagree": 1}, "on_each_pair's_order": {"agree": 2, "disagree": 1}}, "HSE06-D3(BJ) against r²SCAN+rVV10": {"on_each_member's_sign": {"agree": 3, "disagree": 0}, "on_each_pair's_order": {"agree": 3, "disagree": 0}, "mean_difference": -0.0167, "mean_absolute_difference_as_percent_of_the_mean_size": 6.2, "mean_absolute_difference_in_changes_between_members_as_percent_of_their_mean_size": 7.0}, "rev-vdW-DF2 against r²SCAN+rVV10": {"on_each_member's_sign": {"agree": 3, "disagree": 0}, "on_each_pair's_order": {"agree": 3, "disagree": 0}, "mean_difference": -0.0967, "mean_absolute_difference_as_percent_of_the_mean_size": 16.4, "mean_absolute_difference_in_changes_between_members_as_percent_of_their_mean_size": 14.8}, "ωB97M-V against r²SCAN+rVV10": {"on_each_member's_sign": {"agree": 3, "disagree": 0}, "on_each_pair's_order": {"agree": 3, "disagree": 0}, "mean_difference": 0.0267, "mean_absolute_difference_as_percent_of_the_mean_size": 12.4, "mean_absolute_difference_in_changes_between_members_as_percent_of_their_mean_size": 16.5}, "RPBE against r²SCAN+rVV10": {"on_each_member's_sign": {"agree": 2, "disagree": 1}, "on_each_pair's_order": {"agree": 2, "disagree": 1}, "mean_difference": -0.777, "mean_absolute_difference_as_percent_of_the_mean_size": 131.6, "mean_absolute_difference_in_changes_between_members_as_percent_of_their_mean_size": 140.0}}}]}